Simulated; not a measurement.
{"formula": "GaTeCl", "space_group": "Pnnm", "property": "lattice thermal conductivity", "of": {"temperature_K": 600}, "method": {"name": "the phonons' Boltzmann equation with three-phonon, four-phonon and isotope scattering, and wave-like tunnelling between branches, on forces from r²SCAN+rVV10", "program": "The DFT code, phono3py 4.13 and FourPhonon 1.3, with our own scripts for the force constants", "known_error": "In our test of r²SCAN+rVV10 near 300 K on 14 crystals of layers or chains, and none of molecules, it was typically a factor of 1.4 from the measured value, and mostly too high."}, "notes": ["The conductivity is a mean over directions, for the perfect lattice as it is at 0 K, whether or not that survives to this temperature.", "The force constants were fitted to the forces in 118 randomly displaced supercells, with Born charges found by perturbation theory with r²SCAN.", "Across weak bonds the value is the least sure: in three layered crystals, other random supercells moved it by 11 to 24%, and the ratio of the best direction to the worst by up to 37%.", "The strongest bonds set the cubic forces' share, which says little of a loosely held atom.", "The carriers' medians are weighted by the heat that each mode carries, and that of the free path needn't be the product of the other two. These medians follow whichever modes still carry the heat, so more scattering can raise them.", "The carriers' speed along a direction is only its part that way, and the figures that name no direction are of the mean.", "Branches are counted from the lowest at each wavevector.", "The phonons' mesh has 675 wavevectors, and a listed mode's share of the heat is that of all its equivalent wavevectors together. The modes nearest Γ also stand for the longer waves that the mesh misses, so their shares, and those of the lowest frequencies, depend on the mesh. The four-phonon rates are sampled at random, so the lifetime and share of a mode that is scattered mostly that way can be far off.", "Tunnelling between branches is in the conductivity, and is left out of the shares of the heat and of the medians.", "Wavevectors q are in the reciprocal axes of the conventional cell.", "The values leave out spin–orbit coupling.", "The remaining notes are on the crystal's structure and ground state.", "The gap in r²SCAN+rVV10 is typically 20 to 30% too narrow, by our tests.", "With spin–orbit coupling a gap in r²SCAN+rVV10 is usually too narrow, so it needn't be nearer the real one than the gap without."], "caution": "Some of these results are doubtful; see the notes after them.", "structure": {"cell": {"a": 5.847, "b": 14.401, "c": 4.086}, "sites": [["Ga", "4g", 0.0168, 0.1875, 0], ["Te", "4g", 0.2417, 0.3455, 0], ["Cl", "4g", 0.2622, 0.0727, 0]], "relaxed_in": "r²SCAN+rVV10", "starting_structure": "a measured one from the Crystallography Open Database"}, "values": {"conductivity_W_per_m_K": 1.0, "conductivity_by_axis_W_per_m_K": {"a": 1.1, "b": 0.42, "c": 1.5}, "isotopically_pure_conductivity_W_per_m_K": 1.0, "conductivity_in_100_nm_grains_W_per_m_K": 0.84, "conductivity_by_axis_within_one_100_nm_grain_W_per_m_K": {"a": 0.92, "b": 0.3, "c": 1.3}, "frequency_below_which_heat_is_carried_in_100_nm_grains_cm-1": {"50%": 41, "90%": 96}, "percent_of_heat_by_the_lowest_three_branches_in_100_nm_grains": 45, "lattice_thermal_diffusivity_mm2_per_s": 0.71, "isochoric_heat_capacity_MJ_per_m3_K": 1.42, "heat_carriers": {"median_free_path_nm": 11, "median_speed_km_per_s": 1.6, "median_lifetime_ps": 5.4, "percent_of_heat_capacity_that_carries_half_the_heat": 1.5}, "heat_carriers_along_the_best_direction": {"median_speed_km_per_s": 1.5, "median_lifetime_ps": 4.3, "percent_of_heat_capacity_that_carries_half_the_heat": 1.2}, "heat_carriers_along_the_worst_direction": {"median_speed_km_per_s": 1.1, "median_lifetime_ps": 22, "percent_of_heat_capacity_that_carries_half_the_heat": 0.09}, "frequency_below_which_heat_is_carried_cm-1": {"50%": 34, "90%": 86}, "percent_of_heat_by_frequency_cm-1": {"0 to 20": 22, "20 to 40": 34, "40 to 60": 22, "60 to 80": 11, "80 to 100": 4, "100 to 120": 2, "120 to 140": 0, "140 to 160": 2, "over 160": 4}, "percent_of_heat_by_branch": {"1": 18, "2": 19, "3": 15, "4": 8, "5": 11, "6": 7, "7 to 36": 22}, "modes_that_carry_the_most_heat": [{"branch": 3, "at": "q = (0, 0, 1/15)", "equivalent_wavevectors": 2, "frequency_cm-1": 21, "speed_km_per_s": 3.7, "lifetime_ps": 33, "percent_of_heat": 3.3}, {"branch": 3, "at": "q = (0, 1/5, 1/15)", "equivalent_wavevectors": 4, "frequency_cm-1": 22, "speed_km_per_s": 3.4, "lifetime_ps": 20, "percent_of_heat": 2.6}, {"branch": 2, "at": "q = (0, 1/5, 0)", "equivalent_wavevectors": 2, "frequency_cm-1": 9, "speed_km_per_s": 1.8, "lifetime_ps": 110, "percent_of_heat": 2.0}, {"branch": 3, "at": "q = (0, 1/5, 0)", "equivalent_wavevectors": 2, "frequency_cm-1": 12, "speed_km_per_s": 2.4, "lifetime_ps": 45, "percent_of_heat": 1.5}, {"branch": 4, "at": "q = (1/9, 1/5, 1/15)", "equivalent_wavevectors": 8, "frequency_cm-1": 32, "speed_km_per_s": 3.0, "lifetime_ps": 7.1, "percent_of_heat": 1.5}, {"branch": 4, "at": "q = (1/9, 0, 1/15)", "equivalent_wavevectors": 4, "frequency_cm-1": 31, "speed_km_per_s": 3.6, "lifetime_ps": 8.5, "percent_of_heat": 1.5}, {"branch": 2, "at": "q = (1/9, 0, 1/15)", "equivalent_wavevectors": 4, "frequency_cm-1": 15, "speed_km_per_s": 1.9, "lifetime_ps": 30, "percent_of_heat": 1.4}, {"branch": 1, "at": "q = (1/9, 1/5, 1/15)", "equivalent_wavevectors": 8, "frequency_cm-1": 16, "speed_km_per_s": 1.6, "lifetime_ps": 23, "percent_of_heat": 1.4}], "heat_capacity_weighted_anharmonic_linewidth_percent_of_frequency": 5.0, "that_linewidth_without_four_phonon_scattering_percent": 2.0, "cubic_forces_at_classical_thermal_displacements_percent_of_harmonic": 26, "four_phonon_percent_of_heat_carrying_phonons_scattering": 24, "tunnelling_percent_of_conductivity": 9}, "ground_state": {"method": "r²SCAN+rVV10", "program": "dft", "energy_above_hull_meV_per_atom": 0, "magnetic_order": "none"}, "notes_on_the_results": {"notes": ["The conductivity would be 38% higher without four-phonon scattering, and 2% lower in the relaxation-time approximation.", "Our own correction for the longest sound waves, which phono3py's mesh samples poorly, gives 10% of the conductivity.", "The grains' walls are taken to scatter every phonon. The conductivity in grains includes 0.09 W/(m K) of tunnelling, which was calculated again with the walls' scattering added to the modes' widths. The values by axis within one grain include tunnelling.", "Tunnelling isn't calculated again for the mean values without four-phonon scattering and with one isotope of each element, but is held at 0.09 W/(m K).", "By the fitted force constants, the lowest optical mode at Γ is 23 cm⁻¹, moving the atoms mostly along c, with 57% of its kinetic energy on Te, 32% on Ga and 10% on Cl; and the lowest mode of the waves that double the cell, at q = (0, 1/2, 0), is 16 cm⁻¹, moving the atoms mostly along c, with 56% of its kinetic energy on Te, 31% on Ga and 13% on Cl. Under 40 cm⁻¹ the fit can be off by tens of cm⁻¹, and can hide a weak instability. A mode can be low because its atoms are heavy, so these shares needn't show which atom is held most loosely.", "At 600 K its phonons are strongly damped. Heat then also shifts their frequencies, which is left out, and can change the value by a third or more.", "A separate calculation of its harmonic spectrum, by frozen waves, found no imaginary mode at its own wavevectors.", "The remaining notes are on the crystal's structure and ground state.", "Learned potentials relaxed some other structures of this formula and put them higher, and DFT didn't calculate them, so one may still be lower."]}, "run_times": {"this_property": ["Drawing of randomly displaced supercells: 1 s on 4 vCPUs (AMD EPYC).", "r²SCAN+rVV10 single point, 82 runs: from 7 s (60 atoms, 2 k-points) to 30 s (60 atoms, 3 k-points) on 16 vCPUs, summing to 15 min.", "r²SCAN+rVV10 single point, 40 runs: from 12 s (36 atoms, 3 k-points) to 24 s (36 atoms, 4 k-points) on 4 vCPUs (AMD EPYC), summing to 12 min.", "r²SCAN DFPT permittivity and Born charges with their ground state (12 atoms, 48 k-points, 210-point k-mesh for the density and further k-points of its own for the field's response): 1.7 min on 16 vCPUs (AMD EPYC).", "phono3py and FourPhonon, phonon Boltzmann transport with three-phonon scattering and randomly sampled four-phonon processes, after a fit of force constants to given forces (12 atoms, 675 three-phonon q-points): 2.8 min on 16 vCPUs (Intel Xeon).", "Together these used 6.0 vCPU-hours."]}}